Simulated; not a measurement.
{"formula": "BaMg2Pt", "space_group": "Cmcm", "property": "surface energy and work function", "of": {"face": "(1 0 0)", "termination": "BaMg2Pt, with BaMg2Pt at 2.21 Å beneath it as cut"}, "method": {"name": "r²SCAN on a slab", "program": "dft", "known_error": "In our r²SCAN tests, work functions were 0.2 eV too low on average and up to 0.7 (37 faces of 16 crystals), and five elements' mean surface energies within 21% of measurement; compounds' are untested."}, "notes": ["The surface stress is rough: in our test on one face of a metal, it went from 0.8 to 1.9 N/m with the mesh and the thickness.", "The cut breaks 16.5 Ba–Mg (3.72 to 3.80 Å), 8.3 Mg–Pt (2.75 Å), 4.1 Ba–Pt (3.47 Å) and 4.1 Mg–Mg (2.98 Å) bonds per nm², for the two new faces together.", "The slab is bare and stoichiometric. A learned potential (PET-OMat) chose its cut and starting positions, from which r²SCAN relaxed it. A reconstruction may have been missed, and no other thickness was tried.", "The values leave out spin–orbit coupling."], "values": {"surface_energy_J_per_m2": 0.78, "work_function_eV": 3.01, "tensile_surface_stress_averaged_over_directions_N_per_m": 0.5, "outer_atoms_move_out_from_slab_middle_A": {"Mg": -0.03, "Pt": -0.3, "Ba": -0.01}}, "structure": {"cell": {"a": 4.43, "b": 11.879, "c": 8.161}, "sites": [["Ba", "4c", 0, 0.0479, 0.25], ["Mg", "8f", 0, 0.3219, 0.0633], ["Pt", "4c", 0, 0.7731, 0.25]], "relaxed_in": "r²SCAN", "starting_structure": "a calculated one, made by putting other elements into a structure from the Materials Project or the Crystallography Open Database and relaxing it with the learned potential PET-OMat", "slab": {"atoms": 40, "thickness_A": 11.1, "surface_cell": {"a": 8.16, "b": 11.88, "gamma": 90.0}}}, "ground_state": {"method": "r²SCAN", "program": "dft", "energy_above_hull_meV_per_atom": 0, "magnetic_order": "none"}, "run_times": {"this_property": ["The learned potential PET-OMat, first guess at the structure, which DFT may not use (8 atoms): 8 s on 4 vCPUs (AMD EPYC).", "The learned potential PET-OMat, screening and relaxations of candidate slabs, 3 runs (at most 112 atoms): from 24 s (1 face) to 2.0 min (13 faces) on 16 vCPUs, summing to 2.8 min.", "r²SCAN relaxation in a fixed cell, 3 runs (cell with vacuum): from 23 s (16 atoms, 81 k-points, 4 steps) to 76 s (40 atoms, 20 k-points, 4 steps) on 16 vCPUs (Intel Xeon), summing to 2.2 min.", "r²SCAN single point, 6 runs: from 19 s (8 atoms, 1,050 k-points) to 90 s (16 atoms, 169 k-points, cell with vacuum) on 16 vCPUs, summing to 3.7 min.", "Together these used 2.3 vCPU-hours.", "These runs were for 3 cuts of its faces together."]}}